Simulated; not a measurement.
{"material": "amorphous Si₅₉Ba₂₈Mg₁₃ oxide", "nominal_atomic_percent": {"Ba": 10.81, "Mg": 5.02, "O": 61.39, "Si": 22.78}, "how_its_cells_were_made": "The learned potential PET-MAD-S 1.6 cooled 6 melts of about 101 atoms (starting temperature 3700 to 4000 K) at 81 to 89 K/ps, with its pressure corrected to DFT's, to 45% of their starting temperature, and then to 300 K in a few ps. VASP, in r²SCAN+rVV10 without spin, then relaxed each glass's atoms and volume at 0 K. Springs kept the hot anions from pairing. So fast a quench leaves more disorder than a real glass has, and the composition may really crystallise or unmix.", "cells": 6, "density": {"method": "The volume that VASP's r²SCAN+rVV10 gave after the learned potential's quench.", "known_error": "It was 4% from the measured density (root mean square) in 45 oxide glasses and dense films.", "g_per_cm3": 3.57}, "thermal_conductivity": {"method": "Calculated by the harmonic theory of Allen and Feldman, in r²SCAN+rVV10 without spin, by our plane-wave PAW DFT code. That relaxed each cell's atoms again at its volume, to 0.003 eV/Å, and found its force constants by perturbation theory, at 500 eV and Γ. They were interpolated to 4×4×4 wavevectors, with the long-ranged forces of the Born charges. A mode's diffusivity sums its couplings to the others by the heat flux, and we gave that sum's delta function a Gaussian's standard deviation of 1.3 meV, which is four spacings of the lower half of the modes. The modes have Bose–Einstein statistics, and the structure is frozen at every temperature. Anharmonicity, the long free paths of sound waves, any electrons' heat and a film's interfaces are left out.", "known_error": "It usually reads low, and it failed its check on films. For about 55 bulk oxide glasses at room temperature, it gave a median 0.8 of the measured value, and 0.65 to 1.1 for eight in ten. About a quarter of those were measured as diffusivities, which we multiplied by our own heat capacities. For 19 oxide and nitride films the median was 0.8 too, but that range was 0.5 to 1.6, and it predicted the changes between one laboratory's films no better than assuming none. In–Zn and In–Ga–Zn oxides read 0.45 to 0.75, and no oxide of Hf or Zr could be checked. Other temperatures are nearly unchecked, and the cold values can be much lower still, as Si₃N₄'s was at 100 K.", "numerical_tests": "In tests on three to fourteen oxide cells each, other k-points, a higher cutoff or HSE06 moved the value at 300 K by under 2%. Twice the atoms moved Al₂O₃'s by 2%, and SiO₂'s by −1 ± 8%. VASP's force constants, with our own sum, agreed within 3% in two cells.", "at_300_k_w_per_m_k": 0.585, "its_standard_error_over_the_cells": 0.02, "by_cell_at_300_k_w_per_m_k": {"1": 0.539, "2": 0.628, "3": 0.61, "4": 0.56, "5": 0.544, "6": 0.626}, "thermal_diffusivity_at_300_k_mm2_per_s": 0.318, "by_temperature_w_per_m_k": {"100 K": 0.327, "150 K": 0.427, "200 K": 0.497, "250 K": 0.547, "300 K": 0.585, "400 K": 0.636, "500 K": 0.669, "600 K": 0.69}}, "minimum_thermal_conductivity": {"method": "Cahill and Pohl's formula, for comparison, with the speeds of sound from Voigt's averages of VASP's r²SCAN+rVV10 elastic constants. For those a learned potential proposed how the ions follow a strain.", "known_error": "For about 75 oxides and nitrides, the value at 300 K was a median 1.0 times the measured one, and 0.7 to 1.6 for eight in ten. Such cells' Young's moduli average about a fifth under the measured ones, so the speeds are probably a tenth low.", "longitudinal_and_transverse_speeds_km_per_s": [4.55, 2.45], "at_300_k_w_per_m_k": 0.79, "at_high_temperature_w_per_m_k": 0.86}, "thermodynamics": {"method": "Our harmonic sums over the same r²SCAN+rVV10 modes of our DFT code, at constant volume.", "known_error": "They weren't checked against measurements. They leave out anharmonicity, expansion, the glass transition and the configurational entropy.", "heat_capacity_j_per_g_k": {"100 K": 0.226, "150 K": 0.323, "200 K": 0.401, "250 K": 0.464, "300 K": 0.515, "400 K": 0.59, "500 K": 0.639, "600 K": 0.672}, "vibrational_entropy_at_300_k_j_per_k_and_mole_of_atoms": 18.7, "zero_point_energy_mev_per_atom": 86.7}, "vibrations": {"method": "Our sums over the same harmonic r²SCAN+rVV10 modes and Allen–Feldman diffusivities of our DFT code, with the cells pooled. A participation ratio is 1 where all atoms share a mode's energy equally.", "known_error": "They weren't checked against measurements. In four cells of various glasses, VASP's wavenumbers agreed within about 5 cm⁻¹ (root mean square). So small a cell describes the lowest band poorly, and overstates a localised mode's participation ratio.", "columns": ["per cent of the modes", "their mean diffusivity in mm²/s", "per cent of the conductivity at 300 K", "their mean participation ratio at Γ", "per cent of the infrared intensity at Γ, by the Born charges of every cell"], "by_wavenumber_per_cm": {"0 to 100": [11.9, 0.511, 28.3, 0.17, 1.2], "100 to 200": [15.1, 0.38, 26.0, 0.4, 4.3], "200 to 300": [12.4, 0.292, 15.1, 0.39, 3.2], "300 to 400": [11.9, 0.274, 12.2, 0.39, 5.4], "400 to 500": [11.7, 0.265, 10.0, 0.42, 10.9], "500 to 600": [6.8, 0.169, 3.2, 0.3, 5.3], "600 to 700": [4.5, 0.12, 1.2, 0.23, 3.6], "700 to 800": [4.4, 0.138, 1.1, 0.18, 5.2], "800 to 900": [2.8, 0.05, 0.2, 0.09, 6.7], "900 to 1000": [7.2, 0.124, 0.9, 0.15, 26.0], "1000 to 1100": [8.7, 0.199, 1.4, 0.19, 23.4], "1100 to 1200": [2.5, 0.201, 0.3, 0.09, 4.7]}}, "dielectric_response": {"method": "Perturbation theory in r²SCAN+rVV10 by our DFT code, on a shifted 2×2×2 mesh, with the ions' part from the harmonic modes at Γ. One soft mode can dominate that part in a cell, so these are medians over every cell.", "known_error": "These weren't themselves checked against measurements. In 356 oxide cells both constants were a median 2% above those of a method in VASP, whose static constant erred by about 25% against measured oxides. That one was 1.6 to 1.8 times too high for five of nine films with much La or Zr, and only 0.4 to 0.6 of the four highest measured constants, those of Nb₂O₅, SrTa₂O₆, LaLuO₃ and a bismuth borate.", "electronic_dielectric_constant": 2.63, "static_dielectric_constant": 8.65, "mean_born_charges_e": {"Ba": 2.61, "Mg": 1.99, "O": -1.76, "Si": 3.08}}, "run_times": ["r²SCAN+rVV10 relaxation, perturbation theory with a field and Allen–Feldman sums in our DFT code, 6 runs (101 atoms): 485 to 584 s each on 16 vCPUs (AMD EPYC)."]}